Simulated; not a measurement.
{"material": "amorphous Hf₈₅Lu₉Sr₆ oxide", "nominal_atomic_percent": {"Hf": 29.36, "Lu": 3.11, "O": 65.46, "Sr": 2.07}, "how_its_cells_were_made": "The learned potential PET-MAD-S 1.6 cooled 6 melts of about 100 atoms (starting temperature 4200 to 4500 K) at 92 to 99 K/ps, with its pressure corrected to DFT's, to 45% of their starting temperature, and then to 300 K in a few ps. VASP, in r²SCAN+rVV10 without spin, then relaxed each glass's atoms and volume at 0 K. Springs kept the hot anions from pairing. So fast a quench leaves more disorder than a real glass has, and the composition may really crystallise or unmix.", "cells": 6, "density": {"method": "The volume that VASP's r²SCAN+rVV10 gave after the learned potential's quench.", "known_error": "It was 4% from the measured density (root mean square) in 45 oxide glasses and dense films.", "g_per_cm3": 9.09}, "thermal_conductivity": {"method": "Calculated by the harmonic theory of Allen and Feldman, in r²SCAN+rVV10 without spin, by our plane-wave PAW DFT code. That relaxed each cell's atoms again at its volume, to 0.003 eV/Å, and found its force constants by perturbation theory, at 500 eV and Γ. They were interpolated to 4×4×4 wavevectors, with the long-ranged forces of the Born charges. A mode's diffusivity sums its couplings to the others by the heat flux, and we gave that sum's delta function a Gaussian's standard deviation of 1.1 meV, which is four spacings of the lower half of the modes. The modes have Bose–Einstein statistics, and the structure is frozen at every temperature. Anharmonicity, the long free paths of sound waves, any electrons' heat and a film's interfaces are left out.", "known_error": "It usually reads low, and it failed its check on films. For about 55 bulk oxide glasses at room temperature, it gave a median 0.8 of the measured value, and 0.65 to 1.1 for eight in ten. About a quarter of those were measured as diffusivities, which we multiplied by our own heat capacities. For 19 oxide and nitride films the median was 0.8 too, but that range was 0.5 to 1.6, and it predicted the changes between one laboratory's films no better than assuming none. In–Zn and In–Ga–Zn oxides read 0.45 to 0.75, and no oxide of Hf or Zr could be checked. Other temperatures are nearly unchecked, and the cold values can be much lower still, as Si₃N₄'s was at 100 K.", "numerical_tests": "In tests on three to fourteen oxide cells each, other k-points, a higher cutoff or HSE06 moved the value at 300 K by under 2%. Twice the atoms moved Al₂O₃'s by 2%, and SiO₂'s by −1 ± 8%. VASP's force constants, with our own sum, agreed within 3% in two cells.", "at_300_k_w_per_m_k": 0.801, "its_standard_error_over_the_cells": 0.01, "by_cell_at_300_k_w_per_m_k": {"1": 0.758, "2": 0.817, "3": 0.805, "4": 0.801, "5": 0.779, "6": 0.842}, "thermal_diffusivity_at_300_k_mm2_per_s": 0.322, "by_temperature_w_per_m_k": {"100 K": 0.404, "150 K": 0.55, "200 K": 0.661, "250 K": 0.742, "300 K": 0.801, "400 K": 0.873, "500 K": 0.913, "600 K": 0.938}}, "minimum_thermal_conductivity": {"method": "Cahill and Pohl's formula, for comparison, with the speeds of sound from Voigt's averages of VASP's r²SCAN+rVV10 elastic constants. For those a learned potential proposed how the ions follow a strain.", "known_error": "For about 75 oxides and nitrides, the value at 300 K was a median 1.0 times the measured one, and 0.7 to 1.6 for eight in ten. Such cells' Young's moduli average about a fifth under the measured ones, so the speeds are probably a tenth low.", "longitudinal_and_transverse_speeds_km_per_s": [4.65, 2.4], "at_300_k_w_per_m_k": 0.87, "at_high_temperature_w_per_m_k": 0.96}, "thermodynamics": {"method": "Our harmonic sums over the same r²SCAN+rVV10 modes of our DFT code, at constant volume.", "known_error": "They weren't checked against measurements. They leave out anharmonicity, expansion, the glass transition and the configurational entropy.", "heat_capacity_j_per_g_k": {"100 K": 0.12, "150 K": 0.175, "200 K": 0.218, "250 K": 0.25, "300 K": 0.273, "400 K": 0.303, "500 K": 0.32, "600 K": 0.33}, "vibrational_entropy_at_300_k_j_per_k_and_mole_of_atoms": 21.2, "zero_point_energy_mev_per_atom": 65.4}, "vibrations": {"method": "Our sums over the same harmonic r²SCAN+rVV10 modes and Allen–Feldman diffusivities of our DFT code, with the cells pooled. A participation ratio is 1 where all atoms share a mode's energy equally.", "known_error": "They weren't checked against measurements. In four cells of various glasses, VASP's wavenumbers agreed within about 5 cm⁻¹ (root mean square). So small a cell describes the lowest band poorly, and overstates a localised mode's participation ratio.", "columns": ["per cent of the modes", "their mean diffusivity in mm²/s", "per cent of the conductivity at 300 K", "their mean participation ratio at Γ", "per cent of the infrared intensity at Γ, by the Born charges of every cell"], "by_wavenumber_per_cm": {"0 to 50": [2.1, 0.736, 6.2, 0.18, 0.2], "50 to 100": [9.3, 0.435, 16.2, 0.24, 0.9], "100 to 150": [11.1, 0.374, 16.4, 0.27, 1.8], "150 to 200": [9.5, 0.31, 11.3, 0.33, 3.7], "200 to 250": [7.8, 0.225, 6.5, 0.33, 5.5], "250 to 300": [6.3, 0.253, 5.5, 0.33, 12.5], "300 to 350": [6.2, 0.285, 5.9, 0.31, 16.7], "350 to 400": [6.7, 0.296, 6.2, 0.31, 13.4], "400 to 450": [6.8, 0.311, 6.1, 0.32, 12.3], "450 to 500": [7.2, 0.302, 5.8, 0.3, 10.1], "500 to 550": [6.6, 0.286, 4.7, 0.3, 7.7], "550 to 600": [5.7, 0.281, 3.5, 0.28, 6.3], "600 to 650": [4.2, 0.267, 2.2, 0.27, 3.6], "650 to 700": [3.2, 0.281, 1.6, 0.28, 1.5], "700 to 750": [3.4, 0.244, 1.3, 0.24, 1.6], "750 to 800": [2.5, 0.141, 0.5, 0.15, 1.1], "800 to 850": [1.3, 0.087, 0.1, 0.07, 0.9], "850 to 900": [0.2, 0.038, 0.0, 0.03, 0.2]}}, "dielectric_response": {"method": "Perturbation theory in r²SCAN+rVV10 by our DFT code, on a shifted 2×2×2 mesh, with the ions' part from the harmonic modes at Γ. One soft mode can dominate that part in a cell, so these are medians over every cell.", "known_error": "These weren't themselves checked against measurements. In 356 oxide cells both constants were a median 2% above those of a method in VASP, whose static constant erred by about 25% against measured oxides. That one was 1.6 to 1.8 times too high for five of nine films with much La or Zr, and only 0.4 to 0.6 of the four highest measured constants, those of Nb₂O₅, SrTa₂O₆, LaLuO₃ and a bismuth borate.", "electronic_dielectric_constant": 4.23, "static_dielectric_constant": 19.4, "mean_born_charges_e": {"Hf": 4.93, "Lu": 3.78, "O": -2.47, "Sr": 2.66}}, "run_times": ["r²SCAN+rVV10 relaxation, perturbation theory with a field and Allen–Feldman sums in our DFT code, 6 runs (98 to 101 atoms): 843 to 1,081 s each on 16 vCPUs (AMD EPYC)."]}